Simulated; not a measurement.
{"formula": "Ca4Ir7Sb6", "space_group": "Im-3m", "property": "electron–phonon coupling and superconductivity", "method": {"name": "Harmonic phonons and their coupling to the electrons by linear response in r²SCAN, without spin–orbit coupling, and then the isotropic Eliashberg equations, with an assumed μ* of 0.13, the conventional value (arXiv:cond-mat/9604124), which we take at the phonons' root mean square energy", "program": "dft", "known_error": "In our tests on 39 superconductors it gave 0.3 to 5.5 times the measured transition temperature, and typically 1.3 times, on 20 its λ was typically 1.5 times the value inferred from experiment, and a few metals that hardly superconduct, or don't, got transitions of up to 12 K."}, "notes": ["The mesh of phonons stands for a supercell 15 Å wide. The electrons' smearing of 0.4 eV, with which the phonons were calculated, can hide a weak charge-density wave. For the sums over the Fermi surface, the phonons and their coupling were interpolated onto a much denser mesh.", "A transition temperature of zero means that none was found down to 0.1 K.", "Our own script gets the gap at 0 K, which is Δ and not 2Δ, from the isotropic transition by Mitrović's fit, the coherence length from that gap, and the penetration depth from λ and the plasma energy, as means over directions for a crystal without defects."], "caution": "Some of these results are doubtful; see the notes after them.", "values": {"electron_phonon_coupling_lambda": 0.39, "lambda_by_the_element_that_moves": {"Ca": 0.04, "Ir": 0.25, "Sb": 0.11}, "three_lowest_branches_share_of_lambda_percent": 8, "most_strongly_coupled_share_of_the_zone_that_gives_half_of_lambda_percent": 41, "superconducting_temperature_K": 0.21, "superconducting_temperature_at_other_mu_star_K": {"0.10": 0.52, "0.16": 0}, "superconducting_temperature_anisotropic_K": 0.29, "superconducting_temperature_by_mcmillans_formula_K": 0.24, "superconducting_temperature_by_allen_and_dynes_formula_K": 0.24, "superconducting_gap_meV": 0.032, "london_penetration_depth_nm": 120, "coherence_length_nm": 1200, "sommerfeld_coefficient_with_phonon_enhancement_mJ_per_K2_per_mol_of_formula_units": 26, "states_of_both_spins_at_fermi_level_per_eV_per_atom": 0.46, "plasma_energy_eV": 2.0, "root_mean_square_fermi_speed_1e6_m_per_s": 0.26, "coupling_weighted_logarithmic_mean_phonon_energy_meV": 13, "coupling_weighted_root_mean_square_phonon_energy_meV": 15, "lambda_times_mean_square_phonon_energy_meV2": 89, "phonon_energy_below_which_half_of_lambda_lies_meV": 12, "highest_phonon_energy_meV": 31}, "structure": {"cell": {"a": 8.726}, "sites": [["Ca", "8c", 0.25, 0.25, 0.25], ["Ir", "2a", 0, 0, 0], ["Ir", "12d", 0.25, 0, 0.5], ["Sb", "12e", 0.3183, 0, 0]], "relaxed_in": "r²SCAN", "starting_structure": "a guess, made by putting other elements into another crystal's structure, and relaxing or resizing it with learned potentials"}, "ground_state": {"method": "r²SCAN", "program": "dft", "energy_above_hull_meV_per_atom": 0, "magnetic_order": "none"}, "notes_on_the_results": {"notes": ["The density of states is averaged over much less than 0.1 eV, and a mean over that range differs from it.", "The anisotropic transition temperature is from equations that let the gap vary over the Fermi surface, and follow the density of states away from the Fermi level. At a quarter of that temperature, the middle 90% of the states at the Fermi level have gaps of 0.033 to 0.056 meV, a spread of 54% of their mean. With a transition under 1 K, that spread is unsure, and isn't among the values.", "With an eighth of the points on the mesh for the Fermi surface, λ comes out 4% lower, and the transition within 0.1 K. The full mesh's density of states is within 3% of the converged one. The phonons' own mesh wasn't refined.", "The Fermi level lies on a narrow peak, where the density of states is 34% above its mean over about 0.2 eV either way. The smeared phonons don't feel that peak, and scattering would wash it out, so λ may be too high. Spin–orbit coupling is left out, which may matter with Ir."]}, "run_times": {"this_property": ["r²SCAN single point, 2 runs (17 atoms): 7 s (3×3×3 k-mesh) and 33 s (7×7×7 k-mesh) on 4 vCPUs (Intel Xeon).", "r²SCAN relaxation (17 atoms, 5×5×5 k-mesh, 2 steps): 8 s on 16 vCPUs (Intel Xeon).", "r²SCAN DFPT electron–phonon coupling with its ground state, Boltzmann resistivity and Eliashberg equations (17 atoms, 4×4×4 k-mesh, 2×2×2 q-mesh, 12×12×12 fine k- and q-mesh): 15 min on 60 vCPUs (Intel Xeon).", "Together these used 15 vCPU-hours."]}}